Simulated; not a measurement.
{"conductor": "Ni2Al3 (D513)", "space_group": "P-3m1 (164)", "shape": "a free-standing (10-10) film with both faces ending in Al", "atoms_in_the_bare_cut's_repeat": "Al7Ni4", "nominal_thickness_nm_at_r²SCAN's_lattice": 0.76, "series": ["The (10-10) films of Ni2Al3 (D513) with both faces ending in Al", "Conductors' bare films of about 0.7 nm in thickness"], "about": "The ballistic conductance counts the channels that are open along the current, with the atoms at rest. It's the most that this perfect periodic structure could pass, with ideal contacts, and isn't a resistivity: a real line conducts far less once it's longer than a mean free path, and roughness can scatter its surface's states most.", "method": "Plane-wave PAW DFT in VASP, in r²SCAN, PBEsol and RPBE, at 450 eV, with the datasets Al and Ni, about 15 Å of vacuum and no dipole correction. The structure is r²SCAN's, and in PBEsol and RPBE it's scaled evenly to that method's own bulk volume, without being relaxed again. The self-consistent run, which gives the work function, has a Gaussian smearing of 0.06 eV, and k-points that span 60 Å or more. In its fixed potential we took the bands and their slopes at 342 k-points in r²SCAN, on a mesh that is 2 times as fine near the Fermi level. Our own script then continued each level linearly across its cell of that mesh, found the chemical potential at 300 K, and averaged the number of open channels over the electrons' energies. The bulk's values are calculated likewise, along the same direction. The nominal thickness is that of a layer that holds the conductor's atoms at the bulk's mean volume for an atom. The excess energy is at 0 K, over as much of the bulk crystal as its atoms make, with the rest as Al metal. That is a lower bound, as the conductor may form a richer compound before it can stand beside that element. 1 fΩ m² is 10⁻¹⁵ Ω m², and one quantum is 77.5 µS.", "structure_found_by": "It's a flat cut through the crystal. It keeps r²SCAN's bulk lattice along its plane, in the shortest repeat. PBEsol relaxed all its atoms, both as cut and from a shaken start with no symmetry. The shaken one ended no lower, to within 5 meV, so r²SCAN then relaxed the other. Longer repeats and other packings weren't searched, so it needn't be the lowest form, and a real film might reconstruct or break up. r²SCAN's relaxation has 0.1 eV of smearing, and k-points that span 40 Å or more. With those it also tried a start with parallel moments and one with mixed signs. No moment of 0.1 μB stayed that lowers the cell by 3 meV, so the final runs start with no spin.", "tests": "Our sums gave free electrons' exact conductance within 1% in one, two and three dimensions, but they can miscount at a node or a small gap, usually upwards, unless the mesh there is very fine. Several metals' bulk conductances are within about 1% of those that a second code, our DFT code, gave by another method, and CoSi's and CuAl2's within 3%. A finer mesh moved most tested bulks' by at most about 1%. In seven films, of Cu, Ru, Mo, NiAl, MoP, CoSi and NbAs, a cutoff of 600 eV, 5 Å more vacuum, denser k-points or a finer mesh for the bands moved r²SCAN's conductance by at most 1.1%, its excess energy by 0.4% and its work function by 0.03 eV (0.7%). ", "lab_check": "The conductance hasn't been checked against measurements. The work functions missed our check, on 24 clean faces of ten elements, in films of 1.5 nm or more, against Derry, Kern and Worth's recommended values (as arXiv:1902.07811 quotes them). On average r²SCAN's were 0.28 eV (5.9%) off, PBEsol's 0.20 eV (4.2%) and RPBE's 0.41 eV (8.7%), mostly too low, where our mark was 5%. Their changes between faces were 38 to 43% off, against a mark of 35%, though about 89% had the right sign.", "results": {"r²SCAN": {"ballistic_conductance_along": {"[1-210]": {"in_quanta_of_2e2_over_h_per_nm_of_width": 4.12, "per_area_of_the_cross_section_per_fOhm_m2": 0.418, "the_bulk's_per_fOhm_m2": 0.569, "over_the_bulk's": 0.736, "quanta_with_the_chemical_potential_shifted_by_eV": {"-0.2": 3.82, "-0.1": 3.8, "+0.1": 4.24, "+0.2": 4.94}, "conductivity_over_the_bulk's_if_all_states_had_one_lifetime": 0.58}, "[0001]": {"in_quanta_of_2e2_over_h_per_nm_of_width": 3.15, "per_area_of_the_cross_section_per_fOhm_m2": 0.32, "the_bulk's_per_fOhm_m2": 0.427, "over_the_bulk's": 0.748, "quanta_with_the_chemical_potential_shifted_by_eV": {"-0.2": 2.9, "-0.1": 2.82, "+0.1": 3.28, "+0.2": 3.6}, "conductivity_over_the_bulk's_if_all_states_had_one_lifetime": 0.626}}, "density_of_states_at_the_chemical_potential_per_eV_and_atom_of_the_conductor": 0.245, "the_bulk's_density_of_states": 0.245, "work_function_eV": 4.05, "excess_energy_eV_per_atom": 0.353, "excess_energy_per_nominal_surface_J_m2": 1.6}, "PBEsol": {"lengths_scaled_by": 1.0001, "ballistic_conductance_along": {"[1-210]": {"in_quanta_of_2e2_over_h_per_nm_of_width": 4.57, "per_area_of_the_cross_section_per_fOhm_m2": 0.464, "the_bulk's_per_fOhm_m2": 0.596, "over_the_bulk's": 0.779, "quanta_with_the_chemical_potential_shifted_by_eV": {"-0.2": 4.11, "-0.1": 4.21, "+0.1": 4.79, "+0.2": 5.36}, "conductivity_over_the_bulk's_if_all_states_had_one_lifetime": 0.618}, "[0001]": {"in_quanta_of_2e2_over_h_per_nm_of_width": 3.36, "per_area_of_the_cross_section_per_fOhm_m2": 0.342, "the_bulk's_per_fOhm_m2": 0.462, "over_the_bulk's": 0.74, "quanta_with_the_chemical_potential_shifted_by_eV": {"-0.2": 3.37, "-0.1": 3.19, "+0.1": 3.52, "+0.2": 3.76}, "conductivity_over_the_bulk's_if_all_states_had_one_lifetime": 0.602}}, "density_of_states_at_the_chemical_potential_per_eV_and_atom_of_the_conductor": 0.265, "the_bulk's_density_of_states": 0.273, "work_function_eV": 4.04, "excess_energy_eV_per_atom": 0.36, "excess_energy_per_nominal_surface_J_m2": 1.63}, "RPBE": {"lengths_scaled_by": 1.017, "ballistic_conductance_along": {"[1-210]": {"in_quanta_of_2e2_over_h_per_nm_of_width": 4.5, "per_area_of_the_cross_section_per_fOhm_m2": 0.45, "the_bulk's_per_fOhm_m2": 0.576, "over_the_bulk's": 0.781, "quanta_with_the_chemical_potential_shifted_by_eV": {"-0.2": 4.14, "-0.1": 4.09, "+0.1": 5.03, "+0.2": 5.8}, "conductivity_over_the_bulk's_if_all_states_had_one_lifetime": 0.614}, "[0001]": {"in_quanta_of_2e2_over_h_per_nm_of_width": 3.31, "per_area_of_the_cross_section_per_fOhm_m2": 0.331, "the_bulk's_per_fOhm_m2": 0.449, "over_the_bulk's": 0.736, "quanta_with_the_chemical_potential_shifted_by_eV": {"-0.2": 3.41, "-0.1": 3.12, "+0.1": 3.49, "+0.2": 3.72}, "conductivity_over_the_bulk's_if_all_states_had_one_lifetime": 0.598}}, "density_of_states_at_the_chemical_potential_per_eV_and_atom_of_the_conductor": 0.287, "the_bulk's_density_of_states": 0.286, "work_function_eV": 3.94, "excess_energy_eV_per_atom": 0.31, "excess_energy_per_nominal_surface_J_m2": 1.36}}, "agreement_on_the_conductance_per_area": {"[1-210]": {"range_across_methods_as_percent_of_their_mean": 10, "it_is": "below the bulk's in every method"}, "[0001]": {"range_across_methods_as_percent_of_their_mean": 7, "it_is": "below the bulk's in every method"}}, "inside_the_film": {"about": "In r²SCAN. The shares of the conductance along [1-210] weigh each state by its projections on the atoms' spheres, which favour d orbitals.", "layers": 7, "spacings_of_the_top_layers_in_the_bulk_and_here_A": [[1.155, 1.093], [1.155, 1.168], [1.155, 1.15]], "percent_of_the_conductance_by_layer_from_the_top": [["Al", 3.6], ["AlNi", 20.2], ["AlNi", 25.4], ["Al", 1.4], ["AlNi", 25.4], ["AlNi", 20.2], ["Al", 3.6]]}, "structure_in_r²SCAN": {"repeat_A": [[4.0005, 0.0, 0.0], [0.0, 4.8657, 0.0]], "currents'_directions": {"[1-210]": [1.0, 0.0, 0.0], "[0001]": [0.0, 1.0, 0.0]}, "atoms_A": [["Al", 0.0, 0.384, 7.54], ["Ni", 2.0, 0.695, 8.612], ["Al", 2.0, 3.121, 8.653], ["Ni", 0.0, 4.141, 9.731], ["Al", 0.0, 1.703, 9.868], ["Al", 2.0, 0.0, 10.95], ["Ni", 0.0, 0.725, 12.169], ["Al", 0.0, 3.163, 12.032], ["Ni", 2.0, 4.171, 13.288], ["Al", 2.0, 1.744, 13.247], ["Al", 0.0, -0.384, 14.36]]}, "run_times": ["r²SCAN relaxation of a bulk crystal, in VASP, 4 runs (1 to 5 atoms): 12 to 247 s each on 16 vCPUs (AMD EPYC).", "r²SCAN bands of a bulk crystal, in VASP (5 atoms): 416 s on 32 vCPUs (AMD EPYC).", "PBEsol relaxation of a bulk crystal, in VASP, 4 runs (1 to 5 atoms): 6 to 65 s each on 16 vCPUs (AMD EPYC, Intel Xeon).", "PBEsol bands of a bulk crystal, in VASP (5 atoms): 139 s on 32 vCPUs (AMD EPYC).", "RPBE relaxation of a bulk crystal, in VASP, 4 runs (1 to 5 atoms): 6 to 54 s each on 16 vCPUs (AMD EPYC).", "RPBE bands of a bulk crystal, in VASP (5 atoms): 192 s on 32 vCPUs (AMD EPYC).", "PBEsol relaxation of a film, in VASP, 2 runs (11 atoms): 261 to 273 s each on 16 vCPUs (AMD EPYC, Intel Xeon).", "r²SCAN relaxation of a film, in VASP (11 atoms): 473 s on 16 vCPUs (AMD EPYC).", "r²SCAN single point of a film, in VASP, 2 runs (11 atoms): 588 to 724 s each on 16 vCPUs (AMD EPYC).", "r²SCAN bands of a film, in VASP (11 atoms): 1,851 s on 16 vCPUs (AMD EPYC).", "r²SCAN single point of a bulk crystal, in VASP, 2 runs (1 to 5 atoms): 20 to 590 s each on 16 vCPUs (AMD EPYC).", "PBEsol bands of a film, in VASP (11 atoms): 647 s on 16 vCPUs (AMD EPYC).", "PBEsol single point of a bulk crystal, in VASP, 2 runs (1 to 5 atoms): 5 to 323 s each on 16 vCPUs (AMD EPYC).", "RPBE bands of a film, in VASP (11 atoms): 926 s on 16 vCPUs (AMD EPYC).", "RPBE single point of a bulk crystal, in VASP, 2 runs (1 to 5 atoms): 37 to 344 s each on 16 vCPUs (AMD EPYC, Intel Xeon)."]}